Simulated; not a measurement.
{"title": "Selective deposition: the packing of a layer of BuSH [butanethiol] on bare Ir(111)", "series": [{"series": "Selective deposition: a layer of BuSH [butanethiol] on each surface", "what_changes": "the surface"}, {"series": "Selective deposition: a layer of each inhibitor on bare Ir(111)", "what_changes": "the inhibitor"}], "layer": "a layer of C₄H₉S from BuSH, held by S–Ir bonds", "equation": "BuSH → C₄H₉S* + ½ H₂", "notation": "A star marks what is bound to the surface.", "method": {"slab": "The slab was cut from the bulk crystal, with 4 atomic layers. The lowest 2 are held at the bulk's places. Its pattern was then repeated in a wider cell. For this record DFT relaxed all but the 50 held atoms of the slab's 100 (Ir₁₀₀), in a periodic cell of 13.55 by 13.55 Å at 120° (1.59 nm²) that is 27.5 Å high.", "dft": "Plane-wave PAW DFT, with a cutoff of 570 eV (around which the plane waves fade out), a 2×2 mesh of k-points shifted from Γ by 0.5 and 0.5 of a step, Gaussian smearing of 0.2 eV and a dipole correction. Each gas is one molecule in a box, at the same cutoff. Structures were converged on r²SCAN+rVV10's own forces, nearly always to 0.04 eV/Å, and to 0.1 unless a doubt says otherwise, by our optimiser, in which a learned potential only chooses the next point. Each energy is then a single point with a search for lower electronic states, magnetic ones included. The values in optB88-vdW, rev-vdW-DF2 and RPBE are such single points on r²SCAN+rVV10's structures, and not those methods' own minima or saddles. RPBE has no dispersion term, so can put a state that dispersion binds, as it does a large adsorbed molecule, far too high.", "form": "Its form is the product of a first reaction on the clean face: scission of its S–H bond. Our rule on r²SCAN+rVV10's rates picked it as the likeliest to last, of the forms that were calculated. The hydrogen that it leaves on the face is taken to go as H₂, with no barrier calculated. The fragment may well go on to lose more, which this layer leaves out.", "search": "Molecules were added one at a time, from 981 starts in all, which the potential PET-MAD (PET-MAD-S 1.6, learned from r²SCAN without spin), with D3(BJ) added, relaxed and ranked. The molecules could change their sites, and evenly spaced starts were tried too. The best were also annealed from 450 K with a second learned potential. At each listed coverage DFT took a few steps from the best few of each search, and relaxed the lowest. A lower packing may exist."}, "known_errors": ["This method's transition states missed our check against measurements: r²SCAN+rVV10 put 18 of 19, mostly of small molecules on silicon and metals, lower against the gas than experiments do, and was off by 0.38 eV on average (76% of their mean size, or 3.7 decades in a rate at 250 °C), and rev-vdW-DF2 by 0.30 eV (59%). A second check judged r²SCAN+rVV10's mean errors by pass marks that we fixed beforehand. Its measurements are mostly of small molecules, and its desorptions mostly of weakly bound ones, near 200 K. The 55 free-energy barriers to desorption from metals were 22% off, mostly too high, which passes, but is no better than guessing one value for all (rev-vdW-DF2 was 30% off, mostly too low, and misses). Without Au and Ag r²SCAN+rVV10's error is 32%, which would miss. The 31 on bare oxides and graphite were 18% off, which passes (rev-vdW-DF2 was 29% off, and misses). The 20 prefactors of desorption were 1.5 decades off, mostly too high, which only just passes, but is no better than guessing one value for all. The 16 free-energy barriers to a first reaction on metals were 26% off, mostly too low, which misses (rev-vdW-DF2 was 26% off, mostly too low, and misses). The 14 free-energy barriers to a layer's decomposition on metals were 51% off, mostly too high, which misses, and is no better than guessing one value for all (rev-vdW-DF2 was 50% off, and misses). The worst was four times too high, in a perfect layer that left its fragments no free site, and 3 more layers gave no value. The 10 chances that a precursor reacts at a collision were 4.2 decades off, too high in 8, which misses, and is no better than guessing one value for all (rev-vdW-DF2 was 4.0 decades off, too high in 8, and misses). About half of those references are our estimates from the dose that saturates a face, whereas the calculation is for its best site. The 12 chances that H₂ or CH₄ reacts at a collision with a metal were 1.6 decades off, too high in 12, which passes (rev-vdW-DF2 was 1.0 decades off, too high in 10, and passes). The 43 full layers' densities were 27% off, which misses. On metals the outcome was right for 42 of 43 molecules that react on heating, and 18 of 27 that leave whole, which misses. Another 5 of its slowest cases hadn't ended. No rate was checked for a precursor of Mo, Ru or Hf, on a native oxide, or for any precursor on a layer.", "Of 30 random early layers that were searched again, twice as hard and from another seed, 28 (nine on conductors) were compared in r²SCAN+rVV10, as the other two had since been given another form. The full layer's count changed in 10 (36%), by one molecule in seven and by two in three, so its density is rough. At the same coverage the mean energy of adding moved by 0.05 eV on average (4% of its mean size), either way. The first molecule's moved by over 0.1 eV in five, and by 0.69 eV (32%) at most.", "Every molecule takes one form, that of the first on the clean face, and counts only if it lies about as close to the face as that. Later reactions, such as further bonds to the face or cross-links, are left out, as are the barriers to adding each molecule. The cell holds a whole number of molecules, so the density comes in steps of 0.63 per nm². A real layer has disorder and gaps that so small a cell can't show.", "Energies are electronic ones, extrapolated to no smearing, with no zero-point, thermal or entropy terms and no spin–orbit coupling. They hold for this slab and coverage, and the slab's size wasn't varied for this case.", "These are calculated steps on ideal slabs, and no forecast of whether or where a film grows, even where the methods agree. A rule that we built on such steps called 22 of 50 published cases of selective deposition rightly (44%), where always saying “no selectivity” gets 25."], "coverages": {"about": "An energy of adding is the equation's, for each molecule that was added since the row before, and is negative where that is favourable. Heights are those of each molecule's top atom above the clean face's four highest heavy atoms. The hidden share and the widest opening (a circle's diameter) are of the molecules' van der Waals spheres, seen from straight above. The spacing is the mean distance to the nearest molecule's foot. Charges are Bader's, for each molecule's largest fragment. All but the energies are r²SCAN+rVV10's.", "in_order": [{"molecules": 0, "per_nm2": 0.0, "dipole_e_Å": 0.02, "work_function_eV": 5.64}, {"molecules": 1, "per_nm2": 0.6, "energy_of_adding_eV": {"r²SCAN+rVV10": -2.4, "rev-vdW-DF2": -2.02, "optB88-vdW": -1.95, "RPBE": -0.77}, "bonds_to_the_face": {"S–Ir": {"for_each_molecule": 3.0, "mean_Å": 2.27}}, "heights_Å": [4.8], "spacing_Å": 13.6, "hidden_share": 0.19, "widest_opening_Å": 9.2, "charge_e": -0.02, "dipole_e_Å": 0.81, "work_function_eV": 4.74}, {"molecules": 2, "per_nm2": 1.3, "bonds_to_the_face": {"S–Ir": {"for_each_molecule": 2.0, "mean_Å": 2.33}}, "heights_Å": [4.8, 5.2], "spacing_Å": 4.7, "hidden_share": 0.41, "widest_opening_Å": 5.9, "charge_e": -0.07, "dipole_e_Å": 0.92, "work_function_eV": 4.6}, {"molecules": 3, "per_nm2": 1.9, "bonds_to_the_face": {"S–Ir": {"for_each_molecule": 2.0, "mean_Å": 2.33}}, "heights_Å": [4.8, 4.9, 4.9], "spacing_Å": 4.2, "hidden_share": 0.62, "widest_opening_Å": 4.1, "charge_e": -0.09, "dipole_e_Å": 1.18, "work_function_eV": 4.31}, {"molecules": 4, "per_nm2": 2.5, "bonds_to_the_face": {"S–Ir": {"for_each_molecule": 2.2, "mean_Å": 2.31}}, "heights_Å": [4.8, 5.1, 5.3, 5.3], "spacing_Å": 4.5, "hidden_share": 0.79, "widest_opening_Å": 2.4, "charge_e": -0.11, "dipole_e_Å": 1.55, "work_function_eV": 3.88}, {"molecules": 5, "per_nm2": 3.1, "bonds_to_the_face": {"S–Ir": {"for_each_molecule": 2.0, "mean_Å": 2.33}}, "heights_Å": [5.1, 5.3, 5.4, 5.9, 7.0], "spacing_Å": 4.7, "hidden_share": 0.9, "widest_opening_Å": 2.0, "charge_e": -0.11, "dipole_e_Å": 1.56, "work_function_eV": 3.87}, {"molecules": 6, "per_nm2": 3.8, "bonds_to_the_face": {"S–Ir": {"for_each_molecule": 2.2, "mean_Å": 2.36}}, "heights_Å": [4.7, 6.2, 6.3, 6.5, 6.7, 6.9], "spacing_Å": 4.6, "hidden_share": 0.93, "widest_opening_Å": 1.4, "charge_e": -0.13, "dipole_e_Å": 1.75, "work_function_eV": 3.64}, {"molecules": 7, "per_nm2": 4.4, "bonds_to_the_face": {"S–Ir": {"for_each_molecule": 2.3, "mean_Å": 2.37}}, "heights_Å": [5.6, 6.5, 6.5, 6.6, 7.1, 7.1, 7.3], "spacing_Å": 4.5, "hidden_share": 0.98, "widest_opening_Å": 0.7, "charge_e": -0.14, "dipole_e_Å": 1.89, "work_function_eV": 3.49}, {"molecules": 8, "per_nm2": 5.0, "bonds_to_the_face": {"S–Ir": {"for_each_molecule": 2.5, "mean_Å": 2.41}}, "heights_Å": [6.7, 7.1, 7.1, 7.3, 7.3, 7.4, 7.6, 7.6], "spacing_Å": 4.1, "hidden_share": 0.99, "widest_opening_Å": 0.6, "charge_e": -0.15, "dipole_e_Å": 2.05, "work_function_eV": 3.31}, {"molecules": 9, "per_nm2": 5.7, "is": "the full layer", "bonds_to_the_face": {"S–Ir": {"for_each_molecule": 2.3, "mean_Å": 2.39}}, "heights_Å": [7.1, 7.2, 7.2, 7.3, 7.7, 7.9, 7.9, 8.0, 8.0], "spacing_Å": 3.7, "hidden_share": 0.99, "widest_opening_Å": 0.5, "charge_e": -0.16, "dipole_e_Å": 2.12, "work_function_eV": 3.22}, {"molecules": 10, "per_nm2": 6.3, "is": "one more than the full layer", "bonds_to_the_face": {"S–Ir": {"for_each_molecule": 2.0, "mean_Å": 2.35}}, "heights_Å": [7.5, 7.5, 7.5, 7.5, 7.5, 7.8, 7.8, 7.9, 7.9, 7.9], "spacing_Å": 3.4, "hidden_share": 1.0, "widest_opening_Å": 0.1, "charge_e": -0.16, "dipole_e_Å": 2.11, "work_function_eV": 3.23}]}, "full_layer": {"criterion": "By our own criterion the layer is full once further molecules would each gain over 1.9 eV less than the first, on average. That is, roughly and within bounds of our own, how much more weakly a molecule could bind and still be taken up and stay at 200 °C.", "molecules": 9, "per_nm2": 5.7, "count_by_each_method_among_the_listed_coverages": {"r²SCAN+rVV10": 9, "rev-vdW-DF2": 10, "optB88-vdW": 10, "RPBE": 8}}, "values": [{"quantity": "the energy of adding the first molecule", "eV": {"r²SCAN+rVV10": -2.4, "rev-vdW-DF2": -2.02, "optB88-vdW": -1.95, "RPBE": -0.77}, "agreement": "The slab's 3 methods with dispersion agree on the sign, and span 0.45 eV, or 19% of r²SCAN+rVV10's value. RPBE, without dispersion, has the same sign as r²SCAN+rVV10."}, {"quantity": "the mean energy of adding a molecule, up to the full layer", "eV": {"r²SCAN+rVV10": -1.83, "rev-vdW-DF2": -1.61, "optB88-vdW": -1.68, "RPBE": -0.18}, "agreement": "The slab's 3 methods with dispersion agree on the sign, and span 0.22 eV, or 12% of r²SCAN+rVV10's value. RPBE, without dispersion, has the same sign as r²SCAN+rVV10."}], "notes": ["On a 3×3 mesh of k-points, r²SCAN+rVV10 moves the first molecule's energy by +0.03 eV (1%).", "On a 3×3 mesh of k-points, r²SCAN+rVV10 moves the full layer's mean energy by +0.00 eV (0%)."], "structure": {"about": "The full layer as r²SCAN+rVV10 relaxed it, in Å, without the hydrogens on carbon. The vacuum lies along +z.", "cell_in_the_plane": [[13.55, 0.0], [-6.78, 11.74]], "molecules": ["C 1.20 4.65 19.39; C 0.58 3.99 18.16; C 1.53 3.99 16.96; C 1.00 3.16 15.81; S 2.32 3.15 14.47", "C -0.96 8.18 19.18; C -0.59 7.74 17.77; C -1.81 7.45 16.91; C -1.50 6.64 15.66; S -0.41 7.57 14.51", "C -4.21 11.80 19.68; C -3.97 12.43 18.31; C -4.02 11.39 17.20; C -3.80 11.97 15.82; S -3.92 10.61 14.57", "C 6.07 4.19 19.60; C 5.25 4.03 18.33; C 6.09 3.71 17.10; C 5.24 3.54 15.85; S 6.29 2.72 14.57", "C 4.70 7.98 19.04; C 4.06 7.48 17.75; C 3.46 8.60 16.91; C 2.64 8.11 15.74; S 3.72 7.27 14.50", "C -0.18 11.81 19.30; C -0.42 11.57 17.81; C 0.86 11.69 16.99; C 0.62 11.38 15.53; S 2.01 12.09 14.55", "C -3.05 3.88 19.63; C -3.87 3.65 18.37; C -3.01 3.74 17.11; C -3.83 3.62 15.84; S -2.77 3.20 14.34", "C 5.33 11.83 19.77; C 4.67 11.93 18.40; C 5.69 11.87 17.26; C 5.06 12.11 15.90; S 6.33 11.87 14.58", "C -5.01 7.31 19.20; C -5.53 7.01 17.80; C -5.65 8.27 16.96; C -6.12 8.05 15.53; S -4.75 7.30 14.56"], "atoms_of_the_face_that_they_are_bonded_to": "Ir 0.00 6.26 12.64; Ir 1.34 3.96 12.59; Ir 2.73 6.29 12.64; Ir 2.68 1.62 12.64; Ir 4.08 3.96 12.53; Ir 5.46 6.25 12.54; Ir -2.69 10.98 12.66; Ir 5.42 1.58 12.68; Ir 6.78 3.92 12.65; Ir 8.12 6.24 12.63; Ir -1.36 8.59 12.64; Ir 8.13 1.50 12.60; Ir 9.49 3.92 12.57; Ir 2.68 10.93 12.67; Ir 10.82 1.57 12.57; Ir -1.33 3.96 12.61; Ir 4.09 8.61 12.65; Ir 5.45 10.93 12.65; Ir -0.02 1.54 12.66; Ir -5.36 10.94 12.64; Ir -4.08 8.53 12.61"}, "run_times": ["search for a layer's packing with the learned potential PET-MAD and D3(BJ), 11 runs (114 to 254 atoms): 449 to 1,420 s each on 32 vCPUs (AMD EPYC).", "r²SCAN+rVV10 relaxation, with the learned potential PET-MAD choosing the steps, 3 runs (100 to 212 atoms): 252 to 1,714 s each on 16 vCPUs (Intel Xeon).", "r²SCAN+rVV10 single point, with a search for lower electronic states, 11 runs (100 to 240 atoms): 1,458 to 10,109 s each on 16 vCPUs (AMD EPYC, Intel Xeon).", "anneals by molecular dynamics, and relaxations with a learned potential, and not DFT, 10 runs (114 to 240 atoms): 140 to 220 s each on one shared H100.", "r²SCAN+rVV10 start of a relaxation, with the learned potential PET-MAD choosing the steps, 50 runs (114 to 240 atoms): 207 to 3,360 s each on 16 vCPUs (AMD EPYC, Intel Xeon).", "a run of the DFT code that needed more memory, 6 runs (114 to 226 atoms): 1,571 to 3,884 s each on 16 vCPUs (AMD EPYC, Intel Xeon).", "r²SCAN+rVV10 single point, with a search for lower electronic states, 5 runs (100 to 226 atoms): 978 to 2,077 s each on 32 vCPUs (AMD EPYC, Intel Xeon).", "r²SCAN+rVV10 relaxation of a molecule in the DFT code, with the learned potential PET-MAD choosing the steps, 2 runs (2 to 15 atoms): 24 to 27 s each on 8 vCPUs (AMD EPYC).", "r²SCAN+rVV10 single point of a molecule in the DFT code, with a search for lower electronic states, 2 runs (2 to 15 atoms): 29 to 96 s each on 8 vCPUs (AMD EPYC, Intel Xeon).", "search for a layer's weakest molecule with the learned potential PET-MAD and D3(BJ) (226 atoms): 64 s on 16 vCPUs (Intel Xeon).", "rev-vdW-DF2 single point, with a search for lower electronic states, 10 runs (100 to 240 atoms): 1,211 to 3,285 s each on 16 vCPUs (AMD EPYC, Intel Xeon).", "optB88-vdW single point, with a search for lower electronic states, 10 runs (100 to 240 atoms): 1,249 to 5,537 s each on 16 vCPUs (AMD EPYC, Intel Xeon).", "RPBE single point, with a search for lower electronic states, 12 runs (100 to 240 atoms): 1,193 to 3,515 s each on 16 vCPUs (AMD EPYC, Intel Xeon).", "rev-vdW-DF2 single point, with a search for lower electronic states, 2 runs (114 to 142 atoms): 840 to 1,289 s each on 32 vCPUs (Intel Xeon).", "optB88-vdW single point, with a search for lower electronic states, 2 runs (128 to 142 atoms): 446 to 474 s each on 32 vCPUs (AMD EPYC, Intel Xeon).", "rev-vdW-DF2 single point of a molecule in the DFT code, with a search for lower electronic states, 2 runs (2 to 15 atoms): 18 to 21 s each on 8 vCPUs (AMD EPYC).", "optB88-vdW single point of a molecule in the DFT code, with a search for lower electronic states, 2 runs (2 to 15 atoms): 18 to 22 s each on 8 vCPUs (AMD EPYC).", "RPBE single point of a molecule in the DFT code, with a search for lower electronic states, 2 runs (2 to 15 atoms): 10 to 11 s each on 8 vCPUs (AMD EPYC)."]}